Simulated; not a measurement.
{"formula": "Rh2NiGe", "space_group": "Fm-3m", "property": "relaxed structure and formation energy", "method": {"name": "r²SCAN", "program": "dft", "known_error": "On magnetic metals in our tests, it missed measured formation enthalpies by 0.08 eV per atom and volumes by 2% on average. Its competing phases and elements may have used any of our builds. Put on one zero, their energies agreed within 0.13 meV per atom in nine of ten, but about one magnetic run in fifty ended in another state."}, "notes": ["A learned potential took the relaxation's first steps, and DFT finished it. No distortion of lower symmetry was looked for, except any that an order of spins or orbitals brings, so the crystal may be unstable against one.", "The hull is built from a list of measured and predicted phases of these elements, in the same method. Most of those were relaxed by a learned potential and then loosely by DFT, which in a few left the potential's cell as it was.", "In our tests the cohesive energies of 22 transition metals missed by 0.4 eV per atom on average, and a compound carries its elements' errors in proportion.", "The states at the Fermi level are averaged over about 0.1 eV.", "The formation energy is relative to fcc Rh, ferromagnetic fcc Ni and diamond Ge.", "Our list of phases has no other structure of this formula, so none was compared.", "r²SCAN can give a metal moments that are too large, or that the real one lacks, and can choose the wrong order."], "caution": "Some of these results are doubtful; see the notes after them.", "values": {"formation_energy_eV_per_atom": -0.323, "energy_above_hull_meV_per_atom": 28, "cohesive_energy_eV_per_atom": 5.18, "band_gap_eV": 0.0, "states_at_fermi_level_per_eV_per_atom": 0.54, "unenhanced_sommerfeld_coefficient_mJ_per_K2_per_mol_of_atoms": 1.28, "density_g_per_cm3": 10.75, "volume_Å3_per_atom": 13.02, "magnetic_order": "antiferromagnetic", "kind_of_order_is_decided_in_this_method": true, "net_moment_μB_per_formula_unit": 0.0, "dimensions_of_bonding": 3, "is_polar": false, "nearest_neighbours_Å": {"Rh–Ge": 2.57, "Rh–Ni": 2.57}, "neighbours": {"Rh": "4 Ge at 2.57 Å, 4 Ni at 2.57 Å and 6 Rh at 2.96 Å", "Ni": "8 Rh at 2.57 Å and 6 Ge at 2.96 Å", "Ge": "8 Rh at 2.57 Å and 6 Ni at 2.96 Å"}, "lowest_mixture_of_other_formulas": [{"formula": "Rh2Ge", "space_group": "Pnma", "share_of_atoms": 0.75, "formation_energy_eV_per_atom": -0.468, "structure_is_from": "the Materials Project"}, {"formula": "Ni", "share_of_atoms": 0.25}], "energy_above_that_mixture_meV_per_atom": 28}, "measured": ["Measured: saturation moment per atom 0.1425 μB (4.2 K, magnetization)."], "structure": {"cell": {"a": 5.928}, "sites": [["Rh", "8c", 0.25, 0.25, 0.25], ["Ni", "4a", 0, 0, 0], ["Ge", "4b", 0.5, 0.5, 0.5]], "relaxed_in": "r²SCAN", "before_relaxation": {"source": "a calculated one from the Alexandria database", "space_group": "Fm-3m", "cell": {"a": 5.984}, "sites": [["Rh", "8c", 0.25, 0.25, 0.25], ["Ni", "4a", 0, 0, 0], ["Ge", "4b", 0.5, 0.5, 0.5]]}}, "notes_on_the_results": {"notes": ["The relaxed crystal is itself among the listed phases, one built by analogy with a form of Rh₂MnGe.", "In its magnetic order, a distortion strains the crystal by up to 0.6% and shifts atoms by up to 0.06 Å, which is averaged out in the structure that is given."]}, "run_times": {"relaxation_and_ground_state": ["The learned potential PET-OMat, first guess at the structure, which DFT may not use (4 atoms): 8 s on 4 vCPUs (AMD EPYC).", "r²SCAN single point, 9 runs: from 6 s (4 atoms, 9×9×9 k-mesh, light settings) to 63 s (16 atoms, 216 k-points, spin-polarised, light settings) on 4 vCPUs (Intel Xeon), summing to 3.1 min.", "r²SCAN single point, 4 runs (16 atoms, spin-polarised): from 13 s (256 k-points, light settings) to 36 s (432 k-points) on 16 vCPUs (Intel Xeon), summing to 88 s.", "r²SCAN relaxation (4 atoms, 9×9×9 k-mesh, spin-polarised, 4 steps): 16 s on 4 vCPUs (Intel Xeon).", "r²SCAN relaxation, 4 runs (spin-polarised): from 7 s (4 atoms, 16×16×16 k-mesh, 4 steps) to 42 s (16 atoms, 196 k-points, 6 steps) on 16 vCPUs (Intel Xeon), summing to 92 s.", "r²SCAN single point with band energies (16 atoms, 432 k-points, bands at 111 k-points, spin-polarised): 47 s on 16 vCPUs (Intel Xeon).", "Together these used 74 vCPU-minutes."]}}